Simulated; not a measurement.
{"film": "amorphous In–Ga–Zn oxide (In:Ga:Zn = 10:1:1)", "defect": "one added H", "method": "Plane-wave PAW DFT in VASP 6.6.1, with the potentials In_d, Ga_d_GW, Zn, O and H, at 450 eV, in a periodic amorphous cell of about 72 metal atoms, made self-consistent at the one k-point (¼, ¼, ¼). Each run begins with a rough one in PBEsol, which in a charged cell gives a BRMIX warning, as it starts from neutral atoms. Every run is a single point at a structure that r²SCAN relaxed in our DFT code, in a cell that a learned potential had quenched. A defect's structure is a minimum from a search about one site. It needn't be the lowest there, nor its charge the stable one. The cell has one defect for about 100 O, and a uniform background cancels any charge. Its O are matched to the perfect film's by the least movement, which also names any vacant site, and a distance from the defect is from the nearest of that site and its H. r²SCAN and LAK are meta-GGAs, and HSE06 is a screened hybrid. A shift is a core electron's binding energy, as XPS sees it, less its element's mean in the perfect cell. An initial-state shift has no hole, and is that of the depth of r²SCAN's 1s level, for the metals too. A shift with the hole comes from the cost in total energy of taking an electron from one atom's O 1s, In 3d, Ga 2p or Zn 2p shell and out of the cell, while the valence electrons relax, without spin, and the atoms and the other core electrons are held. That cost less the 1s level's depth is set against its mean over eight O, or two atoms of that metal, drawn at random from the perfect cell, and the difference is added to the initial-state shift. A defect's cell is aligned with the perfect one on the levels of the half of the atoms that lie furthest from the defect. The atoms described are any hydroxyl's O, the nearest metal to any H on metal and, where electrons are trapped, the nearby metal or pair of metals whose spheres gain most s electrons in r²SCAN. Beside an H, those must also match the metals that hold the electrons in our DFT code. If that leaves no O or no metal, the most changed one is added, which is that within 4 Å whose 1s level the defect moves most, up or down. In, Ga and Zn count as bonded to O within 2.65, 2.35 and 2.5 Å, and to H within 2.45, 2.2 and 2.25, and H to O within 1.3.", "film's_making": "The film is modelled by 7 cubic, periodic and stoichiometric cells of 177 atoms, with no surface and no hydrogen of their own. A learned potential cooled each from a melt, at 30 K/ps from 1,900 to 700 K, at no pressure. Most compositions were cooled more slowly, but those like this one then tend to crystallise. 1 more of this film's cells was dropped for beginning to crystallise. r²SCAN relaxed the cells to zero pressure, though a cube keeps a shear stress of about 1 GPa, and aged them: it put a vacancy (neutral, and +2) or a proton at each O, or a hydride beside each metal atom, relaxed, undid that and relaxed again, and kept any form that was over 0.04 eV lower with no O–O or metal–metal bond. A wider search can still find lower ones. A sputtered or ALD film isn't made so, and its structure may differ.", "known_errors": "An initial-state shift can have the wrong sign beside a defect: in our first 450 or so defects, r²SCAN's hole added 0.4 to 1.0 eV at a hydroxyl, and took 0.3 to 1.0 eV from a metal with trapped electrons, 0.2 ± 0.1 from a hydride's metal and 0.1 ± 0.2 from an O beside a vacancy. Beside a charged defect that was alone, with no free carriers, the shifts would be roughly 0.2 eV higher for each positive charge and lower for each negative one, which can be 100% of them, and that isn't added. The few drawn atoms leave the zero of the shifts with a hole unsure by about 0.04 eV, or 8% of a shift of 0.5 eV. In five defects' cells, a cutoff of 600 eV or four k-points moved r²SCAN's shifts by at most 0.01 eV, or 2% of their mean size. Between gases, such shifts were within about 5% of those of PySCF with all electrons, though each metal had only two or three gases. No larger cell was tried, and no second code has repeated a film.", "lab_check": "Against hydroxyls' measured O 1s shifts in eight crystalline hydroxides and oxyhydroxides, r²SCAN's were 14% (0.16 eV) off on average, mostly too small, which passes our bar of 25%. LAK's and HSE06's were 12% off. In amorphous InGaZnO₄, ZnGa₂O₄ and ZnAl₂O₄, seven separations of O 1s from a metal's line, less the same in that metal's own oxide, were 92% (0.23 eV) off in r²SCAN, which misses that bar, though the sources themselves scatter by 0.1 to 0.3 eV. The shifts of metal–metal bonds in GaSe and InSe had the right sign and were 33% too small, but are too few for a test. No shift at a vacancy or a hydride was checked.", "series": "XPS shifts: added H atoms in amorphous In–Ga–Zn oxide (In:Ga:Zn = 10:1:1)", "cell": {"name": "cell 3, site 85", "atoms_with_no_defect": "In60 Ga6 Zn6 O105", "side_Å": 13.24, "film's_density_g/cm³": 6.57}, "charge": "−1", "hydrogen_is": "a hydroxyl", "atoms_within_4_Å_of_the_defect_or_described_below,_by_their_numbers_in_this_cell,_xyz_in_Å": "H 177: 0.00 0.00 0.00; O 78: -0.65 0.57 -0.47; O 167: 0.99 -0.94 0.77; In 50: 0.62 0.55 2.49; In 53: 1.98 -1.22 -1.34; In 21: 0.01 1.98 -1.85; O 97: -1.89 -2.03 -0.28; In 41: -2.45 -0.31 -1.40; In 39: -0.60 -2.55 1.28; O 129: -0.62 2.23 1.78; O 121: 1.95 2.14 -0.65; O 79: -1.19 -0.87 2.63; In 31: -2.22 2.49 0.27; O 85: -3.27 0.66 0.61; O 147: -2.33 1.76 -1.84; O 80: 2.12 2.00 2.00; O 141: 0.78 -2.85 -2.02; Ga 61: 3.33 1.53 0.52; O 166: -0.50 3.66 -0.63; O 127: -1.66 -1.51 -3.00; In 26: 0.11 -0.45 -3.73; In 48: 2.58 -1.95 1.94; In 45: 1.02 3.52 0.95; O 131: 3.82 -0.21 1.13", "about_this_form": ["In r²SCAN this form's highest filled level lies over the conduction edge or within 0.3 eV of it, so in a larger cell the band may take its electrons.", "Its H is bonded as at charge +1, and metals nearby trap the two further electrons. Except in Ga-rich films with no In, such forms nearly always lie over their site's form at +1 in HSE06, even with the Fermi level at the conduction edge."], "atoms": [{"line": "O 1s of atom 78", "is": "a hydroxyl's O", "neighbours_(and_how_many_O_each_metal_has)": "In at 2.08 Å (5 O), In at 2.20 Å (6 O), In at 2.58 Å (7 O); H at 0.990 Å", "from_the_defect_Å": 0.99, "in_the_perfect_film": "In at 2.05 Å (4 O), In at 2.05 Å (5 O), In at 2.07 Å (5 O)", "moved_from_there_Å": 2.39, "initial-state_shift_in_r²SCAN_eV": -0.03, "of_which_the_change_from_the_perfect_film_eV": -0.03, "shift_with_the_hole_eV": {"r²SCAN": 0.45, "LAK": 0.53, "HSE06": 0.4}}, {"line": "In 3d of atom 26", "is": "a metal with a share of the trapped electrons", "neighbours": "O at 2.06, 2.14 and 2.19 Å; nearest metal In at 3.07 Å", "from_the_defect_Å": 3.76, "in_the_perfect_film": "O at 2.03, 2.05, 2.08 and 2.10 Å; nearest metal In at 3.37 Å", "moved_from_there_Å": 0.34, "s_electrons_gained_in_r²SCAN": 0.11, "initial-state_shift_in_r²SCAN_eV": 0.43, "of_which_the_change_from_the_perfect_film_eV": 0.38, "shift_with_the_hole_eV": {"r²SCAN": -0.31, "LAK": -0.35, "HSE06": -0.34}}, {"line": "In 3d of atom 53", "is": "a metal with a share of the trapped electrons", "neighbours": "O at 2.12, 2.13, 2.15 and 2.35 Å; nearest metal Zn at 3.00 Å", "from_the_defect_Å": 2.68, "in_the_perfect_film": "O at 2.05, 2.13, 2.15, 2.15 and 2.29 Å; nearest metal Zn at 2.98 Å", "moved_from_there_Å": 0.09, "s_electrons_gained_in_r²SCAN": 0.07, "initial-state_shift_in_r²SCAN_eV": 0.68, "of_which_the_change_from_the_perfect_film_eV": 0.57, "shift_with_the_hole_eV": {"r²SCAN": -0.09, "LAK": -0.11, "HSE06": -0.07}}], "other_atoms_within_4_Å": {"columns": "the atom (and its neighbours), its distance from the defect in Å, its initial-state shift in r²SCAN, and the change in that from the perfect film, in eV", "rows": ["O 167 (In4) 1.57 0.19 0.21", "In 50 (6 O) 2.63 0.32 0.13", "In 21 (5 O) 2.71 0.42 0.60", "O 97 (In4) 2.79 -0.15 -0.10", "In 41 (6 O) 2.83 -0.32 -0.30", "In 39 (6 O) 2.92 0.12 0.09", "O 129 (In4) 2.92 -0.12 -0.20", "O 121 (In3Ga) 2.97 0.15 -0.02", "O 79 (In3Zn) 3.02 0.56 0.07", "In 31 (7 O, was 6 O) 3.34 -0.07 0.07", "O 85 (In4) 3.39 -0.32 -0.06", "O 147 (In4, was In3) 3.45 -0.17 -0.17", "O 80 (In2Ga2) 3.54 -0.27 0.05", "O 141 (In3Zn) 3.58 -0.15 0.09", "Ga 61 (5 O) 3.70 0.27 0.03", "O 166 (In4) 3.75 0.41 0.12", "O 127 (In3Zn) 3.75 -0.01 -0.18", "In 48 (6 O) 3.77 0.03 0.08", "In 45 (6 O) 3.79 0.10 0.08", "O 131 (In2GaZn) 3.99 0.14 0.01"]}, "initial-state_shifts_in_r²SCAN_of_the_cell's_104_O_other_than_a_hydroxyl's": {"mean_change_from_the_perfect_film_of_the_12_within_4_Å_eV": -0.02, "greatest_eV": {"here": 1.21, "at_the_same_sites_in_the_perfect_film": 1.23}, "number_over_+0.8_eV": {"here": 1, "at_the_same_sites_in_the_perfect_film": 1}}, "rough_addition_to_the_shifts_beside_the_defect_if_it_were_alone,_with_no_background_or_free_carriers,_as_a_point_charge_in_the_film's_calculated_static_permittivity_eV": -0.17, "mean_seconds_for_one_hole_on_16_vCPUs,_with_the_last_two_starting_from_r²SCAN's_orbitals": {"the start in PBEsol": 266, "r²SCAN": 376, "LAK": 475, "HSE06": 2818}, "run_times": ["r²SCAN ground state, with core levels and field gradients, in VASP, 2 runs (177 to 178 atoms): 552 to 698 s each on 16 vCPUs (AMD EPYC).", "single points with a core hole in r²SCAN, then LAK, then HSE06, in VASP, 3 runs (178 atoms): 3,294 to 4,856 s each on 16 vCPUs (AMD EPYC, Intel Xeon).", "LAK ground state, with core levels and field gradients, in VASP (178 atoms): 738 s on 16 vCPUs (Intel Xeon).", "HSE06 ground state, with core levels and field gradients, in VASP (178 atoms): 3,653 s on 16 vCPUs (AMD EPYC)."]}